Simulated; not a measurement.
{"formula": "NiPd4Se8", "space_group": "R-3m", "property": "Bader charges", "method": {"name": "r²SCAN, with Bader's analysis of the density", "program": "our DFT code", "known_error": "In our tests on over 100 crystals, our DFT code's and VASP's mean charges of an element differed by 0.01 e in the median, and by about 0.3 e at most, in perchlorates, where our DFT code's match a calculation with all the electrons."}, "notes": ["Sites are numbered by element in the order of the structure's list, and are given only where an element's atoms differ by 0.05 e or more.", "A Bader charge is not an oxidation state: in a salt it's usually smaller, and in an alloy it also counts how the atoms share the space.", "Our own script averages the atoms' charges, and gives any maximum of the density on a bond between two like atoms of a non-metal or metalloid to those atoms.", "Electrons between the atoms, as in an electride, count as an atom's unless the density has a maximum there.", "The remaining notes are on the crystal's structure and ground state.", "Without a U, r²SCAN can turn an insulating sulfide or selenide with moments into a metal, as r²SCAN did GaV₄S₈ in our tests, though most such metals had no gap in HSE06 either.", "r²SCAN can give a metal moments that are too large, or that the real one lacks, and can choose the wrong order."], "structure": {"cell": {"a": 7.38, "c": 17.577}, "sites": [["Ni", "3a", 0, 0, 0], ["Pd", "3b", 0, 0, 0.5], ["Pd", "9d", 0.5, 0, 0.5], ["Se", "6c", 0, 0, 0.2429], ["Se", "18h", 0.1569, 0.8431, 0.0871]], "relaxed_in": "r²SCAN", "starting_structure": "a calculated one from the Alexandria database"}, "values": {"mean_charges_e": {"Ni": 0.59, "Pd": 0.33, "Se": -0.24}, "charges_of_unlike_sites_e": {"Se1": -0.18, "Se2": -0.26}, "mean_basin_volumes_Å3": {"Ni": 11.7, "Pd": 15.7, "Se": 25.2}}, "ground_state": {"method": "r²SCAN", "program": "our DFT code", "energy_above_hull_meV_per_atom": 67, "magnetic_order": "ferrimagnetic"}, "run_times": {"this_property": ["Our DFT code, r²SCAN single point with Bader charges (13 atoms, 7×7×7 k-mesh, spin-polarised): 1.7 min on 16 vCPUs (Intel Xeon)."]}}